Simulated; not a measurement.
{"material": "amorphous Hf₀.₈Er₀.₂O₁.₉ on InP", "family": "amorphous insulators on silicon, germanium and other cubic channels", "design": {"channel": "InP", "host": "Hf", "guest": "Er", "share": 0.2, "nitrogen": 0}, "what": "one cell of amorphous Hf₀.₈Er₀.₂O₁.₉", "formula": "Er6Hf24O57", "method": "Quenched from the melt with the learned potential PET-MAD, which also gave the vibrations, and relaxed with its cell in r²SCAN (our DFT code). The gap with vibrations is from one snapshot, so its difference from the gap at rest is noisy. A gap is at Γ. It passes over one filled level for every 20 anions, and up to as many empty ones that are spread over fewer than ten atoms. The optical permittivity is from r²SCAN in VASP.", "check_against_measurements": {"summary": "This method failed its check, against internal photoemission from one group on 12 channels and photoemission from seven groups on silicon. Between channels, a change in the insulator's conduction edge over the channel's valence edge was 0.68 eV off (root mean square), where 0.5 was allowed and predicting no change gives 0.70. A change of insulator was 0.69 eV off for electrons, against 0.64, and 0.87 for holes, against 0.92. Without silica, both were about twice as far off as predicting no change. Against internal photoemission, the conduction edges of insulators other than silica lay 0.5 eV too low on silicon, on average, and 0.5 eV too high on germanium. Barriers for holes were 0.7 eV too high on average, and Al₂O₃'s and HfO₂'s on silicon 0.9 to 2.3 eV too high. Nine of the alloy channels weren't compared, SiGe among them. The channel's gap, which the barrier for electrons subtracts, is unchecked, as are the density, the permittivity and the bonds.", "properties": {}}, "known_limit": "Where our DFT code holds a lanthanide's 4f shell in the core, it uses pslibrary's PAW files with an added f projector. That projector was set by agreement with VASP, so a repeat in VASP isn't wholly independent.", "caveats": ["The learned potential treated Er as Y. DFT has Er with its 4f shell in the core, so the edges leave out any 4f levels.", "By our own rule, a cell is partly crystallised if its cations' strongest Bragg peak is over half a perfect crystal's. Glassy ones have 0.15 to 0.4 of it, and some lie between.", "The hybrid's gaps of these glasses can miss those of real films by about 2 eV either way. Silica's is 9.9 eV against a measured 8.9 (Afanas'ev and Stesmans, 2000)."], "quench_ps": 13.8, "partly_crystallised": true, "density_g_cm3": 9.205, "optical_permittivity_zz": 4.147, "gap_ev": {"r2scan": 4.658, "hse06": 5.738, "dielectric_dependent_pbe0": 6.409, "dielectric_dependent_pbe0_with_vibrations": 5.622}, "cations": {"Er": {"anions_around": 7.0, "median_bond_angstrom": 2.287}, "Hf": {"anions_around": 6.5, "median_bond_angstrom": 2.106}}, "largest_force_left_ev_angstrom": 0.042, "structure_from_learned_potential": {"lattice_angstrom": [[10.408, 0.0, 0.0], [0.0, 10.408, 0.0], [0.0, 0.0, 10.408]], "sites_fractional": [["O", 0.6713, 0.0053, 0.8649], ["O", 0.1659, 0.2601, 0.3946], ["Hf", 0.257, 0.1329, 0.9911], ["Er", 0.0486, 0.6511, 0.3117], ["O", 0.9813, 0.1702, 0.2557], ["Hf", 0.1013, 0.3161, 0.2149], ["Hf", 0.5604, 0.063, 0.4507], ["O", 0.6304, 0.2012, 0.5621], ["O", 0.1462, 0.0023, 0.0938], ["O", 0.1062, 0.4606, 0.0567], ["O", 0.7322, 0.6457, 0.9649], ["O", 0.2674, 0.5712, 0.5908], ["O", 0.1788, 0.2541, 0.8178], ["O", 0.94, 0.9293, 0.9026], ["O", 0.75, 0.4434, 0.5881], ["Er", 0.7725, 0.1382, 0.7088], ["O", 0.5335, 0.5593, 0.6099], ["O", 0.676, 0.314, 0.807], ["Hf", 0.3808, 0.6049, 0.7507], ["Hf", 0.3834, 0.6362, 0.3101], ["Hf", 0.0188, 0.354, 0.9049], ["Er", 0.0296, 0.081, 0.4366], ["O", 0.5191, 0.5352, 0.8652], ["Hf", 0.7501, 0.8068, 0.2752], ["O", 0.7198, 0.4081, 0.3539], ["O", 0.4111, 0.027, 0.565], ["O", 0.7505, 0.1391, 0.1079], ["O", 0.6242, 0.6514, 0.2182], ["Hf", 0.0675, 0.9198, 0.7533], ["Hf", 0.2991, 0.1663, 0.6906], ["O", 0.222, 0.9802, 0.8532], ["Hf", 0.7066, 0.2833, 0.9891], ["O", 0.2002, 0.5587, 0.8328], ["O", 0.5763, 0.8331, 0.9911], ["Hf", 0.5799, 0.7479, 0.5697], ["Hf", 0.2582, 0.8902, 0.192], ["Hf", 0.8586, 0.8049, 0.5666], ["O", 0.6088, 0.9617, 0.2799], ["Hf", 0.0752, 0.5981, 0.674], ["O", 0.5303, 0.2039, 0.0595], ["O", 0.9462, 0.4859, 0.7812], ["O", 0.1681, 0.0397, 0.6085], ["O", 0.9595, 0.4456, 0.2939], ["Hf", 0.2846, 0.8787, 0.5138], ["Hf", 0.5389, 0.6429, 0.0334], ["O", 0.7239, 0.7093, 0.4492], ["O", 0.3978, 0.7526, 0.162], ["O", 0.1637, 0.7909, 0.6385], ["O", 0.2251, 0.9846, 0.3601], ["O", 0.3638, 0.7133, 0.9212], ["Er", 0.7208, 0.5226, 0.7804], ["O", 0.8884, 0.2071, 0.8837], ["Hf", 0.2315, 0.603, 0.0275], ["Hf", 0.8967, 0.3956, 0.4798], ["O", 0.3865, 0.5198, 0.1209], ["O", 0.8714, 0.6719, 0.2081], ["O", 0.0831, 0.2219, 0.0394], ["O", 0.8985, 0.2181, 0.5333], ["O", 0.6173, 0.431, 0.0971], ["O", 0.4223, 0.7882, 0.686], ["O", 0.0738, 0.4287, 0.5633], ["Hf", 0.7693, 0.8318, 0.9043], ["O", 0.6734, 0.9349, 0.548], ["O", 0.2301, 0.7502, 0.3641], ["O", 0.2141, 0.5092, 0.3099], ["O", 0.9648, 0.644, 0.5107], ["Hf", 0.6028, 0.015, 0.0922], ["Er", 0.4336, 0.9176, 0.8568], ["Er", 0.9406, 0.0642, 0.0688], ["O", 0.8557, 0.4015, 0.0414], ["O", 0.5182, 0.2249, 0.3434], ["O", 0.3794, 0.3121, 0.5897], ["O", 0.7131, 0.7494, 0.718], ["O", 0.9074, 0.8789, 0.3822], ["O", 0.4062, 0.1319, 0.8394], ["O", 0.4517, 0.7854, 0.43], ["Hf", 0.779, 0.5038, 0.1928], ["Hf", 0.4645, 0.332, 0.1902], ["O", 0.9558, 0.748, 0.7406], ["Hf", 0.5833, 0.3802, 0.4982], ["O", 0.1412, 0.7379, 0.1257], ["Hf", 0.2511, 0.4097, 0.4781], ["O", 0.3914, 0.996, 0.0728], ["O", 0.2916, 0.2617, 0.1475], ["O", 0.7811, 0.8965, 0.1007], ["O", 0.4446, 0.4576, 0.374], ["O", 0.9226, 0.9798, 0.6332]]}, "structure_after_r2scan": {"lattice_angstrom": [[10.449, -0.017, 0.272], [-0.017, 10.32, -0.087], [0.272, -0.087, 10.378]], "sites_fractional": [["O", 0.6833, 0.0112, 0.8671], ["O", 0.1617, 0.2587, 0.3941], ["Hf", 0.2547, 0.1318, 0.9897], ["Er", 0.0452, 0.6523, 0.3137], ["O", 0.9791, 0.1663, 0.2629], ["Hf", 0.0994, 0.3138, 0.2162], ["Hf", 0.5648, 0.0659, 0.4493], ["O", 0.6315, 0.205, 0.5613], ["O", 0.1458, 0.9991, 0.0956], ["O", 0.1073, 0.4558, 0.0594], ["O", 0.7346, 0.6452, 0.9577], ["O", 0.2651, 0.57, 0.5938], ["O", 0.1831, 0.2572, 0.8204], ["O", 0.9464, 0.934, 0.9077], ["O", 0.7453, 0.4472, 0.5873], ["Er", 0.772, 0.1436, 0.7057], ["O", 0.5281, 0.5589, 0.6066], ["O", 0.6805, 0.3154, 0.8097], ["Hf", 0.3784, 0.6059, 0.7509], ["Hf", 0.3775, 0.636, 0.3104], ["Hf", 0.0184, 0.3535, 0.906], ["Er", 0.0318, 0.0832, 0.4402], ["O", 0.5177, 0.5387, 0.8626], ["Hf", 0.755, 0.8056, 0.2721], ["O", 0.7197, 0.4069, 0.3539], ["O", 0.4109, 0.0263, 0.5607], ["O", 0.7533, 0.1363, 0.1114], ["O", 0.6296, 0.6536, 0.2137], ["Hf", 0.0655, 0.9275, 0.7513], ["Hf", 0.3035, 0.1638, 0.6915], ["O", 0.2246, 0.9801, 0.8453], ["Hf", 0.7137, 0.2769, 0.989], ["O", 0.1938, 0.5648, 0.8355], ["O", 0.5788, 0.8339, 0.9821], ["Hf", 0.5783, 0.7479, 0.5666], ["Hf", 0.2591, 0.8914, 0.191], ["Hf", 0.8564, 0.8056, 0.5654], ["O", 0.611, 0.9585, 0.2794], ["Hf", 0.0706, 0.5988, 0.6787], ["O", 0.536, 0.1985, 0.0608], ["O", 0.9421, 0.4871, 0.7883], ["O", 0.1657, 0.0466, 0.6088], ["O", 0.9602, 0.4474, 0.2953], ["Hf", 0.2818, 0.8803, 0.5107], ["Hf", 0.5409, 0.6458, 0.0326], ["O", 0.7264, 0.7067, 0.4451], ["O", 0.4062, 0.7586, 0.1678], ["O", 0.1572, 0.792, 0.6365], ["O", 0.2281, 0.9891, 0.3602], ["O", 0.3625, 0.7155, 0.9263], ["Er", 0.7185, 0.5212, 0.7805], ["O", 0.8914, 0.2069, 0.8766], ["Hf", 0.2319, 0.5981, 0.029], ["Hf", 0.8969, 0.3989, 0.4816], ["O", 0.3873, 0.5217, 0.1215], ["O", 0.8778, 0.6686, 0.2044], ["O", 0.0774, 0.2173, 0.0395], ["O", 0.8994, 0.2211, 0.5378], ["O", 0.6192, 0.4284, 0.0982], ["O", 0.4199, 0.7893, 0.6902], ["O", 0.07, 0.4291, 0.5671], ["Hf", 0.7786, 0.8305, 0.8949], ["O", 0.6731, 0.9352, 0.5443], ["O", 0.2244, 0.7526, 0.3659], ["O", 0.2097, 0.5093, 0.3141], ["O", 0.9623, 0.6398, 0.5151], ["Hf", 0.6062, 0.0105, 0.0904], ["Er", 0.4348, 0.9172, 0.8593], ["Er", 0.9414, 0.059, 0.0783], ["O", 0.8595, 0.396, 0.0455], ["O", 0.5166, 0.2238, 0.3422], ["O", 0.3765, 0.3131, 0.5875], ["O", 0.7073, 0.7492, 0.7129], ["O", 0.9145, 0.8735, 0.3783], ["O", 0.4089, 0.1306, 0.8373], ["O", 0.447, 0.7785, 0.4344], ["Hf", 0.778, 0.5029, 0.1938], ["Hf", 0.4639, 0.3298, 0.1896], ["O", 0.944, 0.7544, 0.7455], ["Hf", 0.5793, 0.3822, 0.497], ["O", 0.1454, 0.7342, 0.1321], ["Hf", 0.2485, 0.408, 0.4781], ["O", 0.3903, 0.9956, 0.0678], ["O", 0.2909, 0.2634, 0.1422], ["O", 0.7817, 0.891, 0.0955], ["O", 0.4418, 0.4579, 0.3717], ["O", 0.9209, 0.9816, 0.6315]]}, "run_times": ["r²SCAN and HSE06 on the channel's crystal in our DFT code (8 atoms): 28 s on 16 vCPUs (AMD EPYC).", "melt, quench and vibrations of the glass with PET-MAD, 6 runs (87 atoms): 873 to 2,507 s each on 4 vCPUs (AMD EPYC, Intel Xeon).", "r²SCAN relaxation of the glass in our DFT code, 6 runs (87 atoms): 126 to 917 s each on 16 vCPUs (AMD EPYC, Intel Xeon).", "levels of the glass in our DFT code, once with HSE06 and twice with dielectric-dependent PBE0, 6 runs (87 atoms): 383 to 683 s each on 16 vCPUs (Intel Xeon).", "melt and quench of the insulator on the channel with PET-MAD, 10 runs (245 atoms): 851 to 1,421 s each on 16 vCPUs (AMD EPYC).", "r²SCAN relaxation of the stack in our DFT code, 10 runs (245 atoms): 299 to 832 s each on 16 vCPUs (AMD EPYC, Intel Xeon)."]}